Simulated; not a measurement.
{"series": "OH replaced by X (0.8 per nm², or 1/8 for each (1×1) cell of the unreconstructed face), on Si₀.₅Ge₀.₅(100), with OH on each dimer's Si and H on its Ge, on alternate sides of the row", "what_changes": "the halogen X", "about": "These values are gathered from the members' own records, and the series may have further members that aren't given here. A pair of members is compared in the methods that have both. The methods disagree on it if two put it in opposite orders, each by more than any stated margin, and it's otherwise too close to tell if one is within that margin. Signs are counted likewise. A percentage is null where the mean size is within the margin. Agreement between methods doesn't show that they're right.", "quantities": [{"quantity": "the mean energy of OH(surface) + HX(g) → X(surface) + H₂O(g), in eV", "methods_and_checks": ["r²SCAN+rVV10, on the lowest structures that a search on learned potentials and DFT's relaxations found. A mean or a change counts from the starting surface. RPBE, rev-vdW-DF2 and HSE06 are single points on the r²SCAN+rVV10 structures and lattice, and of those only rev-vdW-DF2 has dispersion. The cell keeps the untreated lattice, so a modified layer can be strained. Energies have no zero-point, thermal or spin–orbit terms, and none is a barrier. Against measurements, r²SCAN+rVV10 overbound atoms on metals by a mean 12% of their bonds (28% for halogens), where RPBE erred by 5%, and its shifts of levels were off by 38%. Both missed our marks. No binding energy was checked on a semiconductor."], "members": [{"member": "F", "note": "The added atoms lie on the surface, and break none of its back bonds.", "r²SCAN+rVV10": -0.4, "RPBE": -0.44, "rev-vdW-DF2": -0.38, "HSE06": -0.41}, {"member": "Cl", "note": "The added atoms lie on the surface, and break none of its back bonds.", "r²SCAN+rVV10": -0.24, "RPBE": -0.25, "rev-vdW-DF2": -0.29, "HSE06": -0.23}], "agreement": {"margin": 0.03, "all methods": {"on_each_member's_sign": {"agree": 2, "disagree": 0}, "on_each_pair's_order": {"agree": 1, "disagree": 0}}, "RPBE against r²SCAN+rVV10": {"on_each_member's_sign": {"agree": 2, "disagree": 0}, "on_each_pair's_order": {"agree": 1, "disagree": 0}, "mean_difference": -0.025, "mean_absolute_difference_as_percent_of_the_mean_size": 7.8, "mean_absolute_difference_in_changes_between_members_as_percent_of_their_mean_size": 18.7}, "rev-vdW-DF2 against r²SCAN+rVV10": {"on_each_member's_sign": {"agree": 2, "disagree": 0}, "on_each_pair's_order": {"agree": 1, "disagree": 0}, "mean_difference": -0.015, "mean_absolute_difference_as_percent_of_the_mean_size": 10.9, "mean_absolute_difference_in_changes_between_members_as_percent_of_their_mean_size": 43.8}, "HSE06 against r²SCAN+rVV10": {"on_each_member's_sign": {"agree": 2, "disagree": 0}, "on_each_pair's_order": {"agree": 1, "disagree": 0}, "mean_difference": 0.0, "mean_absolute_difference_as_percent_of_the_mean_size": 3.1, "mean_absolute_difference_in_changes_between_members_as_percent_of_their_mean_size": 12.5}}}, {"quantity": "the rise of the vacuum level over the slab's inside, in eV", "methods_and_checks": ["r²SCAN+rVV10, on the lowest structures that a search on learned potentials and DFT's relaxations found. A mean or a change counts from the starting surface. RPBE, rev-vdW-DF2 and HSE06 are single points on the r²SCAN+rVV10 structures and lattice, and of those only rev-vdW-DF2 has dispersion. The cell keeps the untreated lattice, so a modified layer can be strained. Energies have no zero-point, thermal or spin–orbit terms, and none is a barrier. Against measurements, r²SCAN+rVV10 overbound atoms on metals by a mean 12% of their bonds (28% for halogens), where RPBE erred by 5%, and its shifts of levels were off by 38%. Both missed our marks. No binding energy was checked on a semiconductor."], "members": [{"member": "F", "r²SCAN+rVV10": 0.22, "RPBE": 0.21, "rev-vdW-DF2": 0.21, "HSE06": 0.22}, {"member": "Cl", "r²SCAN+rVV10": 0.54, "RPBE": 0.52, "rev-vdW-DF2": 0.52, "HSE06": 0.54}], "agreement": {"margin": 0.03, "all methods": {"on_each_member's_sign": {"agree": 2, "disagree": 0}, "on_each_pair's_order": {"agree": 1, "disagree": 0}}, "RPBE against r²SCAN+rVV10": {"on_each_member's_sign": {"agree": 2, "disagree": 0}, "on_each_pair's_order": {"agree": 1, "disagree": 0}, "mean_difference": -0.015, "mean_absolute_difference_as_percent_of_the_mean_size": 3.9, "mean_absolute_difference_in_changes_between_members_as_percent_of_their_mean_size": 3.1}, "rev-vdW-DF2 against r²SCAN+rVV10": {"on_each_member's_sign": {"agree": 2, "disagree": 0}, "on_each_pair's_order": {"agree": 1, "disagree": 0}, "mean_difference": -0.015, "mean_absolute_difference_as_percent_of_the_mean_size": 3.9, "mean_absolute_difference_in_changes_between_members_as_percent_of_their_mean_size": 3.1}, "HSE06 against r²SCAN+rVV10": {"on_each_member's_sign": {"agree": 2, "disagree": 0}, "on_each_pair's_order": {"agree": 1, "disagree": 0}, "mean_difference": 0.0, "mean_absolute_difference_as_percent_of_the_mean_size": 0.0, "mean_absolute_difference_in_changes_between_members_as_percent_of_their_mean_size": 0.0}}}]}